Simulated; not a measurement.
{"formula": "Y2CF2", "space_group": "P-3m1", "property": "electronic permittivity and Born charges", "method": {"name": "HSE06 perturbation theory, with the ions held, on the structure from r²SCAN", "program": "dft", "known_error": "In our tests of HSE06 on 19 crystals without moments, the electronic permittivity was typically 2% from the measured one, and at worst 35% too low."}, "notes": ["The indices and the reflectance, at normal incidence, hold well below the gap and above the vibrations, and the polarisability is by Clausius and Mossotti's relation. A single permittivity is a mean over directions, and the single index and the reflectance follow from the mean electronic permittivity. The principal indices are listed lowest first, and the birefringence is their spread.", "Tensors have x along a and y in the plane of a and b, and a Born tensor is that of the atom at its site's listed position, with a row for each direction of the field.", "The structure's stability wasn't tested in HSE06.", "The remaining notes are on the crystal's structure and ground state.", "The gap in r²SCAN is typically 20 to 30% too narrow, by our tests."], "caution": "Some of these results are doubtful; see the notes after them.", "values": {"electronic_permittivity": 5.62, "refractive_index": 2.37, "principal_refractive_indices": [1.983, 2.541, 2.541], "birefringence": 0.558, "reflectance_below_the_gap": 0.165, "electronic_polarisability_Å3_per_formula_unit": 10.6, "electronic_permittivity_tensor": [[6.46, 0, 0], [0, 6.46, 0], [0, 0, 3.93]], "born_charges_e": [{"site": "Y", "mean": 3.56, "tensor": [[3.86, 0, 0], [0, 3.86, 0], [0, 0, 2.96]]}, {"site": "C", "mean": -3.67, "tensor": [[-4.57, 0, 0], [0, -4.57, 0], [0, 0, -1.86]]}, {"site": "F", "mean": -1.73, "tensor": [[-1.57, 0, 0], [0, -1.57, 0], [0, 0, -2.03]]}]}, "structure": {"cell": {"a": 3.664, "c": 6.322}, "sites": [["Y", "2d", "1/3", "2/3", 0.2141], ["C", "1a", 0, 0, 0], ["F", "2d", "1/3", "2/3", 0.6127]], "relaxed_in": "r²SCAN", "starting_structure": "a calculated one from the Open Quantum Materials Database"}, "ground_state": {"method": "r²SCAN", "program": "dft", "energy_above_hull_meV_per_atom": 0, "magnetic_order": "none"}, "notes_on_the_results": {"notes": ["Where the gap without exact exchange is narrow or closed, as it is here, HSE06's electronic permittivity can be far off."]}, "run_times": {"this_property": ["HSE06 single point (5 atoms, 75 k-points): 4 s on 16 vCPUs (AMD EPYC).", "HSE06 DFPT permittivity and Born charges with their ground state (5 atoms, 75 k-points, 600-point k-mesh for the field's response in a reduced basis, 864-point k-mesh for the sum of the electric susceptibility, 32-point k-mesh for the exact exchange in that response): 3.7 min on 16 vCPUs (AMD EPYC).", "Together these used 60 vCPU-minutes."]}}